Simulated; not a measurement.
{"material": "amorphous La₀.₈Ta₀.₂O₁.₇ on InGaAs₂", "family": "amorphous insulators on silicon, germanium and other cubic channels", "design": {"channel": "InGaAs2", "host": "La", "guest": "Ta", "share": 0.2, "nitrogen": 0}, "what": "one periodic stack of amorphous La₀.₈Ta₀.₂O₁.₇ and InGaAs₂(001), with two interfaces", "formula": "Ga24In24La37Ta9As40O90", "method": "A stack is periodic, with two abrupt interfaces on InGaAs₂(001), and has no native oxide, interlayer, hydrogen or fixed charge. Both of the channel's faces end in Ga and In. The insulator has just enough extra anions to take the electrons of the faces' cut bonds. The channel is an unstrained, ordered cell of eight atoms, and not a random alloy. The insulator was melted and quenched between the faces by the learned potential PET-MAD, with every mass set to 25 u, under restraints that keep the channel whole, its back bonds free of anions, the anions apart and the film unpolarised. Then r²SCAN relaxed it for up to about eight steps at one k-point, with the channel's inner planes held, and lined up the two sides by the potentials at their atoms. The insulator's edges are medians over 6 cells of the glass alone, which PET-MAD quenched and r²SCAN relaxed. They are from PBE0 with 1/ε∞ of exact exchange, in one snapshot of PET-MAD's zero-point and 300 K vibrations. The channel's edges are HSE06's at r²SCAN's lattice, with the valence edge raised as spin–orbit coupling raises r²SCAN's. The code is our DFT code, but for the channel's lattice and spin–orbit shift and the glass's ε∞, which are VASP's.", "check_against_measurements": {"summary": "This method failed its check, against internal photoemission from one group on 12 channels and photoemission from seven groups on silicon. Between channels, a change in the insulator's conduction edge over the channel's valence edge was 0.68 eV off (root mean square), where 0.5 was allowed and predicting no change gives 0.70. A change of insulator was 0.69 eV off for electrons, against 0.64, and 0.87 for holes, against 0.92. Without silica, both were about twice as far off as predicting no change. Against internal photoemission, the conduction edges of insulators other than silica lay 0.5 eV too low on silicon, on average, and 0.5 eV too high on germanium. Barriers for holes were 0.7 eV too high on average, and Al₂O₃'s and HfO₂'s on silicon 0.9 to 2.3 eV too high. Nine of the alloy channels weren't compared, SiGe among them. The channel's gap, which the barrier for electrons subtracts, is unchecked, as are the density, the permittivity and the bonds.", "properties": {}}, "caveats": ["The potential feels no long-range field, and it sets where the ions near the interface end up, and so the interface's dipole. Melting eight pairs again in r²SCAN moved their mean barriers by up to 0.7 eV, and the standard errors leave that out.", "A stack has a gap if r²SCAN gives it over 0.3 eV at its one k-point. The others are averaged in, and the mean is unsound if they are the majority.", "By our own rule, a cell is partly crystallised if its cations' strongest Bragg peak is over half a perfect crystal's. Glassy ones have 0.15 to 0.4 of it, and some lie between.", "The hybrid's gaps of these glasses can miss those of real films by about 2 eV either way. Silica's is 9.9 eV against a measured 8.9 (Afanas'ev and Stesmans, 2000)."], "this_stack": {"electron_barrier_ev": 3.005, "hole_barrier_ev": 1.96, "r2scan_gap_at_one_k_point_ev": 1.583}, "mean_of_all_stacks": {"electron_barrier_ev": 2.931, "hole_barrier_ev": 2.033, "percent_with_a_gap": 100.0}, "partly_crystallised": false, "strongest_bragg_peak_of_the_cations": 0.373, "mean_atom_of_the_channel_faces": {"bonds_to_insulator_anions": 2.0, "bonds_to_insulator_cations": 0.0, "bonds_along_the_face": 0.0, "share_with_under_four_bonds": 0.0}, "largest_force_left_ev_angstrom": 0.112, "quench_ps": 13.8, "structure_from_learned_potential": {"lattice_angstrom": [[11.782, 0.0, 0.0], [0.0, 11.782, 0.0], [0.0, 0.0, 32.765]], "sites_fractional": [["Ga", 0.9911, 0.9842, 0.442], ["In", 0.2758, 0.2663, 0.4566], ["Ga", 0.0042, 0.5183, 0.4485], ["In", 0.2084, 0.728, 0.4596], ["Ga", 0.5061, 0.0046, 0.4453], ["In", 0.7233, 0.2258, 0.4461], ["Ga", 0.4741, 0.4971, 0.4429], ["In", 0.7706, 0.7626, 0.4511], ["As", 0.1125, 0.3665, 0.4111], ["As", 0.3831, 0.1302, 0.4045], ["As", 0.1223, 0.8685, 0.4036], ["As", 0.3667, 0.6392, 0.4071], ["As", 0.6105, 0.3766, 0.4044], ["As", 0.8781, 0.1221, 0.402], ["As", 0.613, 0.8631, 0.4066], ["As", 0.8862, 0.6304, 0.402], ["Ga", 0.9995, 0.2495, 0.3605], ["In", 0.2513, 0.0018, 0.3591], ["Ga", 0.0013, 0.7518, 0.3576], ["In", 0.2434, 0.4952, 0.362], ["Ga", 0.4985, 0.2502, 0.3582], ["In", 0.7438, 0.9931, 0.3591], ["Ga", 0.495, 0.7477, 0.3599], ["In", 0.7505, 0.5004, 0.3594], ["As", 0.1151, 0.125, 0.3146], ["As", 0.385, 0.375, 0.3146], ["As", 0.1151, 0.625, 0.3146], ["As", 0.385, 0.875, 0.3146], ["As", 0.6151, 0.125, 0.3146], ["As", 0.885, 0.375, 0.3146], ["As", 0.6151, 0.625, 0.3146], ["As", 0.885, 0.875, 0.3146], ["Ga", 0.0, 0.0, 0.2697], ["In", 0.25, 0.25, 0.2697], ["Ga", 0.0, 0.5, 0.2697], ["In", 0.25, 0.75, 0.2697], ["Ga", 0.5, 0.0, 0.2697], ["In", 0.75, 0.25, 0.2697], ["Ga", 0.5, 0.5, 0.2697], ["In", 0.75, 0.75, 0.2697], ["As", 0.1151, 0.375, 0.2247], ["As", 0.385, 0.125, 0.2247], ["As", 0.1151, 0.875, 0.2247], ["As", 0.385, 0.625, 0.2247], ["As", 0.6151, 0.375, 0.2247], ["As", 0.885, 0.125, 0.2247], ["As", 0.6151, 0.875, 0.2247], ["As", 0.885, 0.625, 0.2247], ["Ga", 0.0, 0.25, 0.1798], ["In", 0.25, 0.0, 0.1798], ["Ga", 0.0, 0.75, 0.1798], ["In", 0.25, 0.5, 0.1798], ["Ga", 0.5, 0.25, 0.1798], ["In", 0.75, 0.0, 0.1798], ["Ga", 0.5, 0.75, 0.1798], ["In", 0.75, 0.5, 0.1798], ["As", 0.1151, 0.125, 0.1348], ["As", 0.385, 0.375, 0.1348], ["As", 0.1151, 0.625, 0.1348], ["As", 0.385, 0.875, 0.1348], ["As", 0.6151, 0.125, 0.1348], ["As", 0.885, 0.375, 0.1348], ["As", 0.6151, 0.625, 0.1348], ["As", 0.885, 0.875, 0.1348], ["Ga", 0.0063, 0.9991, 0.0881], ["In", 0.2492, 0.2514, 0.0882], ["Ga", 0.9982, 0.5011, 0.0886], ["In", 0.2468, 0.7521, 0.091], ["Ga", 0.5002, 0.0021, 0.0932], ["In", 0.7575, 0.2463, 0.0873], ["Ga", 0.5025, 0.4933, 0.092], ["In", 0.7597, 0.7445, 0.0909], ["As", 0.1147, 0.3812, 0.0418], ["As", 0.3951, 0.1256, 0.0446], ["As", 0.1322, 0.8808, 0.04], ["As", 0.375, 0.6107, 0.0509], ["As", 0.6176, 0.3791, 0.0439], ["As", 0.9021, 0.1243, 0.0401], ["As", 0.6169, 0.874, 0.0531], ["As", 0.8998, 0.6369, 0.0388], ["Ga", 0.0196, 0.2561, 0.9929], ["In", 0.3161, 0.9614, 0.0006], ["Ga", 0.043, 0.7454, 0.992], ["In", 0.2309, 0.5265, 0.9981], ["Ga", 0.5306, 0.2262, 1.0], ["In", 0.7429, 0.001, 0.0077], ["Ga", 0.498, 0.7381, 0.0165], ["In", 0.7269, 0.5404, 0.0049], ["O", 0.6872, 0.0656, 0.5583], ["O", 0.0818, 0.3893, 0.7358], ["La", 0.291, 0.1969, 0.9185], ["La", 0.5128, 0.1184, 0.5322], ["O", 0.3568, 0.6452, 0.8156], ["O", 0.1913, 0.8284, 0.6507], ["O", 0.8914, 0.8858, 0.4711], ["O", 0.9065, 0.4641, 0.4869], ["La", 0.4243, 0.4252, 0.5379], ["O", 0.7711, 0.738, 0.6365], ["O", 0.4006, 0.7384, 0.661], ["Ta", 0.4836, 0.6508, 0.8546], ["O", 0.9911, 0.8254, 0.9451], ["O", 0.343, 0.4206, 0.6053], ["O", 0.5982, 0.7343, 0.7394], ["O", 0.1696, 0.8166, 0.5134], ["O", 0.2302, 0.3631, 0.8588], ["O", 0.3358, 0.4289, 0.7693], ["O", 0.3115, 0.4641, 0.9469], ["O", 0.8602, 0.018, 0.6556], ["La", 0.514, 0.9986, 0.8323], ["O", 0.0676, 0.5635, 0.8053], ["La", 0.7223, 0.2503, 0.5936], ["O", 0.2053, 0.0294, 0.5809], ["La", 0.3606, 0.9129, 0.6141], ["O", 0.3431, 0.2329, 0.6672], ["O", 0.2323, 0.572, 0.6641], ["Ta", 0.7039, 0.7303, 0.6899], ["O", 0.1173, 0.2005, 0.9539], ["O", 0.3659, 0.4108, 0.4694], ["O", 0.9836, 0.4881, 0.8973], ["O", 0.4905, 0.2708, 0.9465], ["La", 0.735, 0.0534, 0.7063], ["La", 0.9588, 0.3078, 0.6847], ["O", 0.4541, 0.4718, 0.6977], ["O", 0.9197, 0.3193, 0.9546], ["O", 0.1353, 0.7174, 0.866], ["O", 0.756, 0.8729, 0.9608], ["O", 0.1224, 0.9791, 0.7918], ["O", 0.2915, 0.9092, 0.8436], ["O", 0.8653, 0.3926, 0.8001], ["O", 0.4202, 0.9704, 0.4914], ["O", 0.8312, 0.4111, 0.5679], ["O", 0.1288, 0.7098, 0.7276], ["La", 0.0116, 0.0355, 0.6144], ["La", 0.9793, 0.3236, 0.5311], ["O", 0.6427, 0.3838, 0.7812], ["O", 0.8397, 0.9972, 0.7832], ["La", 0.2325, 0.8541, 0.9048], ["O", 0.7292, 0.4578, 0.9472], ["O", 0.9728, 0.9556, 0.8725], ["La", 0.7124, 0.9221, 0.6088], ["O", 0.5599, 0.1776, 0.7095], ["Ta", 0.9741, 0.9763, 0.8137], ["La", 0.9935, 0.1572, 0.8969], ["La", 0.7791, 0.2064, 0.8002], ["O", 0.2244, 0.2115, 0.7911], ["La", 0.8354, 0.5473, 0.6209], ["Ta", 0.7366, 0.4891, 0.8108], ["O", 0.8052, 0.2291, 0.7282], ["La", 0.2199, 0.0079, 0.5117], ["O", 0.3763, 0.145, 0.851], ["La", 0.7233, 0.4747, 0.5136], ["O", 0.3666, 0.0166, 0.7799], ["O", 0.8239, 0.2785, 0.8819], ["O", 0.0899, 0.6137, 0.4806], ["O", 0.9203, 0.1658, 0.5713], ["La", 0.462, 0.591, 0.7536], ["La", 0.6475, 0.3616, 0.7014], ["Ta", 0.8514, 0.41, 0.9129], ["La", 0.475, 0.5521, 0.6319], ["O", 0.5763, 0.9899, 0.9011], ["O", 0.7893, 0.3518, 0.6509], ["La", 0.5371, 0.7115, 0.5361], ["O", 0.6172, 0.9587, 0.7697], ["O", 0.8266, 0.7492, 0.7242], ["La", 0.9775, 0.5931, 0.738], ["La", 0.1847, 0.5601, 0.5882], ["O", 0.5914, 0.5852, 0.8124], ["La", 0.5798, 0.8108, 0.9271], ["O", 0.903, 0.9141, 0.5664], ["O", 0.5577, 0.3087, 0.6391], ["O", 0.307, 0.2085, 0.5172], ["O", 0.0879, 0.2129, 0.6436], ["O", 0.5525, 0.7969, 0.8437], ["O", 0.6083, 0.563, 0.5755], ["La", 0.2011, 0.7646, 0.7963], ["Ta", 0.2523, 0.0733, 0.8176], ["O", 0.4297, 0.123, 0.5986], ["La", 0.8414, 0.0518, 0.5164], ["O", 0.529, 0.8599, 0.5814], ["O", 0.3725, 0.6215, 0.5625], ["La", 0.953, 0.6546, 0.8536], ["O", 0.1681, 0.0972, 0.8701], ["O", 0.5877, 0.6288, 0.8994], ["O", 0.6398, 0.878, 0.6795], ["O", 0.9477, 0.5088, 0.6767], ["O", 0.8383, 0.055, 0.9241], ["O", 0.8172, 0.6162, 0.7921], ["La", 0.2468, 0.237, 0.6006], ["La", 0.4688, 0.9088, 0.726], ["Ta", 0.8662, 0.8949, 0.9186], ["O", 0.9597, 0.8141, 0.8062], ["O", 0.9654, 0.1464, 0.8238], ["O", 0.3747, 0.7058, 0.8966], ["O", 0.4238, 0.0078, 0.6691], ["O", 0.8021, 0.2507, 0.5014], ["O", 0.1483, 0.6558, 0.9664], ["La", 0.9683, 0.7507, 0.53], ["O", 0.5906, 0.645, 0.9839], ["La", 0.6558, 0.1591, 0.9118], ["O", 0.644, 0.1291, 0.984], ["Ta", 0.4905, 0.1632, 0.6551], ["O", 0.3377, 0.7528, 0.7376], ["La", 0.4022, 0.3314, 0.8214], ["Ta", 0.2485, 0.7198, 0.6856], ["La", 0.2313, 0.541, 0.8878], ["O", 0.5411, 0.5481, 0.4906], ["O", 0.6255, 0.1654, 0.8406], ["O", 0.7972, 0.801, 0.8807], ["O", 0.7546, 0.6955, 0.51], ["La", 0.5112, 0.4826, 0.9378], ["O", 0.7671, 0.4967, 0.8668], ["O", 0.0445, 0.0669, 0.4866], ["O", 0.436, 0.4844, 0.8706], ["La", 0.2753, 0.3822, 0.7048], ["O", 0.6417, 0.0948, 0.6404], ["O", 0.295, 0.0153, 0.9415], ["O", 0.4249, 0.8313, 0.9788], ["La", 0.7276, 0.8058, 0.7911], ["O", 0.5821, 0.3129, 0.5403], ["O", 0.1386, 0.3873, 0.5656], ["O", 0.9967, 0.6252, 0.5812], ["O", 0.665, 0.5737, 0.6789], ["La", 0.0843, 0.3591, 0.804], ["O", 0.6227, 0.0917, 0.4692]]}, "structure_after_r2scan": {"lattice_angstrom": [[11.782, 0.0, 0.0], [0.0, 11.782, 0.0], [0.0, 0.0, 32.765]], "sites_fractional": [["Ga", 0.9873, 0.983, 0.4408], ["In", 0.2731, 0.2622, 0.4564], ["Ga", 0.9972, 0.5155, 0.4472], ["In", 0.2026, 0.7263, 0.4591], ["Ga", 0.5027, 0.0031, 0.4446], ["In", 0.7192, 0.2229, 0.4465], ["Ga", 0.4701, 0.4955, 0.4434], ["In", 0.7671, 0.7625, 0.4513], ["As", 0.1101, 0.3644, 0.4104], ["As", 0.3824, 0.1306, 0.4035], ["As", 0.1185, 0.8664, 0.4026], ["As", 0.3653, 0.6399, 0.4072], ["As", 0.6073, 0.375, 0.4046], ["As", 0.8756, 0.1234, 0.4015], ["As", 0.61, 0.8614, 0.406], ["As", 0.8819, 0.6317, 0.4012], ["Ga", 0.9983, 0.2485, 0.3606], ["In", 0.25, 0.0004, 0.3598], ["Ga", 0.9994, 0.7504, 0.3575], ["In", 0.243, 0.4944, 0.363], ["Ga", 0.4982, 0.2499, 0.3584], ["In", 0.7426, 0.9921, 0.3598], ["Ga", 0.4933, 0.7458, 0.3598], ["In", 0.7481, 0.4981, 0.36], ["As", 0.1151, 0.125, 0.3146], ["As", 0.385, 0.375, 0.3146], ["As", 0.1151, 0.625, 0.3146], ["As", 0.385, 0.875, 0.3146], ["As", 0.6151, 0.125, 0.3146], ["As", 0.885, 0.375, 0.3146], ["As", 0.6151, 0.625, 0.3146], ["As", 0.885, 0.875, 0.3146], ["Ga", 0.0, 0.0, 0.2697], ["In", 0.25, 0.25, 0.2697], ["Ga", 0.0, 0.5, 0.2697], ["In", 0.25, 0.75, 0.2697], ["Ga", 0.5, 0.0, 0.2697], ["In", 0.75, 0.25, 0.2697], ["Ga", 0.5, 0.5, 0.2697], ["In", 0.75, 0.75, 0.2697], ["As", 0.1151, 0.375, 0.2247], ["As", 0.385, 0.125, 0.2247], ["As", 0.1151, 0.875, 0.2247], ["As", 0.385, 0.625, 0.2247], ["As", 0.6151, 0.375, 0.2247], ["As", 0.885, 0.125, 0.2247], ["As", 0.6151, 0.875, 0.2247], ["As", 0.885, 0.625, 0.2247], ["Ga", 0.0, 0.25, 0.1798], ["In", 0.25, 0.0, 0.1798], ["Ga", 0.0, 0.75, 0.1798], ["In", 0.25, 0.5, 0.1798], ["Ga", 0.5, 0.25, 0.1798], ["In", 0.75, 0.0, 0.1798], ["Ga", 0.5, 0.75, 0.1798], ["In", 0.75, 0.5, 0.1798], ["As", 0.1151, 0.125, 0.1348], ["As", 0.385, 0.375, 0.1348], ["As", 0.1151, 0.625, 0.1348], ["As", 0.385, 0.875, 0.1348], ["As", 0.6151, 0.125, 0.1348], ["As", 0.885, 0.375, 0.1348], ["As", 0.6151, 0.625, 0.1348], ["As", 0.885, 0.875, 0.1348], ["Ga", 0.0062, 0.9995, 0.0879], ["In", 0.2489, 0.2516, 0.0882], ["Ga", 0.9977, 0.502, 0.0884], ["In", 0.2459, 0.7531, 0.0908], ["Ga", 0.5005, 0.0025, 0.0927], ["In", 0.7572, 0.2461, 0.0872], ["Ga", 0.5023, 0.4936, 0.0918], ["In", 0.7591, 0.7456, 0.0904], ["As", 0.1154, 0.3828, 0.0425], ["As", 0.3958, 0.1279, 0.045], ["As", 0.134, 0.8842, 0.0403], ["As", 0.375, 0.6117, 0.0512], ["As", 0.6178, 0.3796, 0.0442], ["As", 0.9022, 0.1253, 0.0407], ["As", 0.6163, 0.8752, 0.0526], ["As", 0.9005, 0.638, 0.0388], ["Ga", 0.0196, 0.2583, 0.9935], ["In", 0.3188, 0.9645, 0.0002], ["Ga", 0.0462, 0.7469, 0.9928], ["In", 0.2325, 0.5264, 0.9979], ["Ga", 0.5311, 0.2279, 0.9997], ["In", 0.7446, 0.002, 0.007], ["Ga", 0.4967, 0.7397, 0.0159], ["In", 0.7264, 0.542, 0.0049], ["O", 0.6867, 0.0648, 0.5584], ["O", 0.0814, 0.3867, 0.7348], ["La", 0.2895, 0.2009, 0.9186], ["La", 0.5103, 0.1103, 0.5331], ["O", 0.3581, 0.6458, 0.8168], ["O", 0.1921, 0.8237, 0.6501], ["O", 0.8875, 0.8857, 0.4698], ["O", 0.8995, 0.4605, 0.4849], ["La", 0.4139, 0.4191, 0.538], ["O", 0.7657, 0.7352, 0.6364], ["O", 0.4015, 0.7328, 0.6621], ["Ta", 0.4868, 0.6509, 0.8547], ["O", 0.9978, 0.8291, 0.9465], ["O", 0.3399, 0.4155, 0.6066], ["O", 0.596, 0.7337, 0.7398], ["O", 0.1622, 0.813, 0.5124], ["O", 0.2281, 0.3598, 0.8596], ["O", 0.3317, 0.426, 0.77], ["O", 0.3096, 0.4603, 0.9471], ["O", 0.8576, 0.0209, 0.655], ["La", 0.5149, 0.9992, 0.8337], ["O", 0.0718, 0.563, 0.8057], ["La", 0.7162, 0.2475, 0.595], ["O", 0.2028, 0.0242, 0.5806], ["La", 0.3601, 0.9088, 0.6151], ["O", 0.3388, 0.2277, 0.667], ["O", 0.2306, 0.569, 0.6661], ["Ta", 0.7008, 0.7282, 0.6904], ["O", 0.1163, 0.2025, 0.9548], ["O", 0.3595, 0.4088, 0.4676], ["O", 0.9855, 0.4921, 0.8997], ["O", 0.492, 0.2714, 0.9464], ["La", 0.7333, 0.0509, 0.7071], ["La", 0.9554, 0.3033, 0.6847], ["O", 0.4534, 0.466, 0.6992], ["O", 0.9194, 0.323, 0.9566], ["O", 0.1365, 0.715, 0.8675], ["O", 0.7599, 0.8698, 0.9629], ["O", 0.121, 0.9808, 0.792], ["O", 0.284, 0.9099, 0.846], ["O", 0.8677, 0.3932, 0.7997], ["O", 0.4144, 0.9677, 0.4894], ["O", 0.8279, 0.4085, 0.5681], ["O", 0.1255, 0.7125, 0.7276], ["La", 0.0118, 0.0291, 0.6148], ["La", 0.9775, 0.3266, 0.5321], ["O", 0.643, 0.3828, 0.7822], ["O", 0.8406, 0.9987, 0.782], ["La", 0.2377, 0.8471, 0.9076], ["O", 0.7295, 0.4621, 0.9475], ["O", 0.9644, 0.9594, 0.8727], ["La", 0.7105, 0.9213, 0.6098], ["O", 0.5562, 0.1738, 0.7103], ["Ta", 0.9723, 0.9785, 0.8137], ["La", 0.9913, 0.1569, 0.8979], ["La", 0.7793, 0.2083, 0.8001], ["O", 0.2282, 0.2076, 0.7909], ["La", 0.8306, 0.545, 0.6219], ["Ta", 0.7388, 0.4891, 0.8112], ["O", 0.8034, 0.228, 0.7282], ["La", 0.2164, 0.0034, 0.5115], ["O", 0.376, 0.1439, 0.8522], ["La", 0.7173, 0.465, 0.5143], ["O", 0.3664, 0.0102, 0.7822], ["O", 0.825, 0.2799, 0.8834], ["O", 0.0835, 0.612, 0.4781], ["O", 0.9261, 0.1621, 0.5692], ["La", 0.4606, 0.5887, 0.7541], ["La", 0.6449, 0.3588, 0.7021], ["Ta", 0.8531, 0.4126, 0.914], ["La", 0.4727, 0.5462, 0.6331], ["O", 0.5811, 0.9892, 0.9022], ["O", 0.7866, 0.3495, 0.6511], ["La", 0.5385, 0.7051, 0.5383], ["O", 0.6171, 0.9577, 0.7713], ["O", 0.825, 0.7483, 0.7238], ["La", 0.9788, 0.5903, 0.738], ["La", 0.1834, 0.5566, 0.5905], ["O", 0.5939, 0.5866, 0.8125], ["La", 0.5887, 0.8083, 0.9267], ["O", 0.9001, 0.9095, 0.5662], ["O", 0.5542, 0.3051, 0.6398], ["O", 0.307, 0.2041, 0.5163], ["O", 0.0835, 0.2089, 0.6425], ["O", 0.5549, 0.7974, 0.8451], ["O", 0.6104, 0.5585, 0.5772], ["La", 0.1985, 0.7644, 0.7973], ["Ta", 0.2514, 0.0705, 0.8192], ["O", 0.427, 0.1193, 0.5992], ["La", 0.8424, 0.0511, 0.5174], ["O", 0.5267, 0.8628, 0.5796], ["O", 0.3707, 0.6177, 0.5641], ["La", 0.9525, 0.6523, 0.8539], ["O", 0.165, 0.1029, 0.8703], ["O", 0.5916, 0.6258, 0.8993], ["O", 0.6387, 0.8773, 0.6802], ["O", 0.9452, 0.5058, 0.6768], ["O", 0.8385, 0.0549, 0.9279], ["O", 0.8198, 0.6152, 0.7919], ["La", 0.2442, 0.231, 0.6007], ["La", 0.4673, 0.9062, 0.7277], ["Ta", 0.8702, 0.8953, 0.9204], ["O", 0.9591, 0.8152, 0.8076], ["O", 0.965, 0.1484, 0.8241], ["O", 0.3798, 0.7013, 0.8982], ["O", 0.4213, 0.004, 0.6701], ["O", 0.7959, 0.2507, 0.5014], ["O", 0.1525, 0.6591, 0.9678], ["La", 0.9632, 0.7451, 0.5302], ["O", 0.5898, 0.6454, 0.9844], ["La", 0.6574, 0.1602, 0.9124], ["O", 0.6446, 0.1308, 0.9852], ["Ta", 0.4868, 0.1594, 0.6562], ["O", 0.3353, 0.7509, 0.7385], ["La", 0.4026, 0.3283, 0.8216], ["Ta", 0.2473, 0.718, 0.6866], ["La", 0.2326, 0.5391, 0.8864], ["O", 0.5355, 0.5424, 0.4913], ["O", 0.626, 0.1664, 0.8417], ["O", 0.799, 0.7994, 0.8838], ["O", 0.7496, 0.6927, 0.509], ["La", 0.5092, 0.4839, 0.9379], ["O", 0.7736, 0.4985, 0.8669], ["O", 0.0452, 0.0663, 0.4839], ["O", 0.439, 0.4809, 0.8702], ["La", 0.2741, 0.3775, 0.7051], ["O", 0.6379, 0.0923, 0.6408], ["O", 0.2932, 0.0176, 0.9419], ["O", 0.4255, 0.8341, 0.9782], ["La", 0.73, 0.8051, 0.7906], ["O", 0.5732, 0.3083, 0.5405], ["O", 0.1451, 0.3868, 0.5624], ["O", 0.9947, 0.6202, 0.5805], ["O", 0.6625, 0.5706, 0.6804], ["La", 0.0885, 0.3563, 0.8032], ["O", 0.6193, 0.0885, 0.4683]]}, "definitions": "The barrier for holes is the channel's valence edge less the insulator's, and that for electrons is the insulator's conduction edge less the channel's. By our own rule, the glass's valence edge passes over one filled level for every 20 anions, which in oxides usually puts it 0.2 to 0.7 eV under the highest, and with nitrogen can put it further. Its conduction edge passes over up to as many empty levels that are spread over fewer than ten atoms.", "run_times": ["r²SCAN and HSE06 on the channel's crystal in our DFT code (8 atoms): 279 s on 16 vCPUs (AMD EPYC).", "melt, quench and vibrations of the glass with PET-MAD, 6 runs (92 atoms): 777 to 932 s each on 4 vCPUs (Intel Xeon).", "r²SCAN relaxation of the glass in our DFT code, 6 runs (92 atoms): 192 to 1,017 s each on 16 vCPUs (AMD EPYC, Intel Xeon).", "levels of the glass in our DFT code, once with HSE06 and twice with dielectric-dependent PBE0, 6 runs (92 atoms): 218 to 322 s each on 16 vCPUs (AMD EPYC).", "melt and quench of the insulator on the channel with PET-MAD, 10 runs (224 atoms): 436 to 1,439 s each on 16 vCPUs (AMD EPYC, Intel Xeon).", "r²SCAN relaxation of the stack in our DFT code, 10 runs (224 atoms): 288 to 660 s each on 16 vCPUs (AMD EPYC, Intel Xeon)."]}